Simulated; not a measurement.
{"material": "amorphous Tb₀.₇Zr₀.₃O₁.₆₅ on GaAs", "family": "amorphous insulators on silicon, germanium and other cubic channels", "design": {"channel": "GaAs", "host": "Tb", "guest": "Zr", "share": 0.3, "nitrogen": 0}, "what": "one periodic stack of amorphous Tb₀.₇Zr₀.₃O₁.₆₅ and GaAs(001), with two interfaces", "formula": "Ga48Tb32Zr14As40O88", "method": "A stack is periodic, with two abrupt interfaces on GaAs(001), and has no native oxide, interlayer, hydrogen or fixed charge. Both of the channel's faces end in Ga. The insulator has just enough extra anions to take the electrons of the faces' cut bonds. The insulator was melted and quenched between the faces by the learned potential PET-MAD, with every mass set to 25 u, under restraints that keep the channel whole, its back bonds free of anions, the anions apart and the film unpolarised. Then r²SCAN relaxed it for up to about eight steps at one k-point, with the channel's inner planes held, and lined up the two sides by the potentials at their atoms. The insulator's edges are medians over 6 cells of the glass alone, which PET-MAD quenched and r²SCAN relaxed. They are from PBE0 with 1/ε∞ of exact exchange, in one snapshot of PET-MAD's zero-point and 300 K vibrations. The channel's edges are HSE06's at r²SCAN's lattice, with the valence edge raised as spin–orbit coupling raises r²SCAN's. The code is our DFT code, but for the channel's lattice and spin–orbit shift and the glass's ε∞, which are VASP's.", "check_against_measurements": {"summary": "This method failed its check, against internal photoemission from one group on 12 channels and photoemission from seven groups on silicon. Between channels, a change in the insulator's conduction edge over the channel's valence edge was 0.68 eV off (root mean square), where 0.5 was allowed and predicting no change gives 0.70. A change of insulator was 0.69 eV off for electrons, against 0.64, and 0.87 for holes, against 0.92. Without silica, both were about twice as far off as predicting no change. Against internal photoemission, the conduction edges of insulators other than silica lay 0.5 eV too low on silicon, on average, and 0.5 eV too high on germanium. Barriers for holes were 0.7 eV too high on average, and Al₂O₃'s and HfO₂'s on silicon 0.9 to 2.3 eV too high. Nine of the alloy channels weren't compared, SiGe among them. The channel's gap, which the barrier for electrons subtracts, is unchecked, as are the density, the permittivity and the bonds.", "properties": {}}, "known_limit": "Where our DFT code holds a lanthanide's 4f shell in the core, it uses pslibrary's PAW files with an added f projector. That projector was set by agreement with VASP, so a repeat in VASP isn't wholly independent.", "caveats": ["The potential feels no long-range field, and it sets where the ions near the interface end up, and so the interface's dipole. Melting eight pairs again in r²SCAN moved their mean barriers by up to 0.7 eV, and the standard errors leave that out.", "A stack has a gap if r²SCAN gives it over 0.3 eV at its one k-point. The others are averaged in, and the mean is unsound if they are the majority.", "The learned potential treated Tb as Y. DFT has Tb with its 4f shell in the core, so the edges leave out any 4f levels.", "By our own rule, a cell is partly crystallised if its cations' strongest Bragg peak is over half a perfect crystal's. Glassy ones have 0.15 to 0.4 of it, and some lie between.", "The hybrid's gaps of these glasses can miss those of real films by about 2 eV either way. Silica's is 9.9 eV against a measured 8.9 (Afanas'ev and Stesmans, 2000)."], "this_stack": {"electron_barrier_ev": 1.815, "hole_barrier_ev": 2.662, "r2scan_gap_at_one_k_point_ev": 1.685}, "mean_of_all_stacks": {"electron_barrier_ev": 1.912, "hole_barrier_ev": 2.565, "percent_with_a_gap": 100.0}, "partly_crystallised": false, "strongest_bragg_peak_of_the_cations": 0.266, "mean_atom_of_the_channel_faces": {"bonds_to_insulator_anions": 2.0, "bonds_to_insulator_cations": 0.0, "bonds_along_the_face": 0.0, "share_with_under_four_bonds": 0.062}, "largest_force_left_ev_angstrom": 0.049, "quench_ps": 13.8, "structure_from_learned_potential": {"lattice_angstrom": [[11.336, 0.0, 0.0], [0.0, 11.336, 0.0], [0.0, 0.0, 31.352]], "sites_fractional": [["Ga", 0.9524, 0.9611, 0.4541], ["Ga", 0.2869, 0.2776, 0.4421], ["Ga", 0.0089, 0.4727, 0.4498], ["Ga", 0.2769, 0.761, 0.4536], ["Ga", 0.495, 0.971, 0.4529], ["Ga", 0.7953, 0.2658, 0.4563], ["Ga", 0.5582, 0.5142, 0.4794], ["Ga", 0.7487, 0.7427, 0.4475], ["As", 0.1303, 0.3654, 0.401], ["As", 0.3832, 0.1152, 0.4083], ["As", 0.1213, 0.8711, 0.4137], ["As", 0.385, 0.6122, 0.4124], ["As", 0.6322, 0.3789, 0.4166], ["As", 0.8773, 0.1201, 0.4067], ["As", 0.6204, 0.8644, 0.4033], ["As", 0.8893, 0.6196, 0.4083], ["Ga", 0.9963, 0.241, 0.3594], ["Ga", 0.244, 0.9981, 0.3637], ["Ga", 0.0047, 0.7503, 0.3627], ["Ga", 0.2569, 0.5074, 0.3616], ["Ga", 0.5066, 0.2543, 0.3644], ["Ga", 0.7462, 0.999, 0.3617], ["Ga", 0.4917, 0.7411, 0.3616], ["Ga", 0.7505, 0.4995, 0.3646], ["As", 0.125, 0.125, 0.3164], ["As", 0.375, 0.375, 0.3164], ["As", 0.125, 0.625, 0.3164], ["As", 0.375, 0.875, 0.3164], ["As", 0.625, 0.125, 0.3164], ["As", 0.875, 0.375, 0.3164], ["As", 0.625, 0.625, 0.3164], ["As", 0.875, 0.875, 0.3164], ["Ga", 0.0, 0.0, 0.2712], ["Ga", 0.25, 0.25, 0.2712], ["Ga", 0.0, 0.5, 0.2712], ["Ga", 0.25, 0.75, 0.2712], ["Ga", 0.5, 0.0, 0.2712], ["Ga", 0.75, 0.25, 0.2712], ["Ga", 0.5, 0.5, 0.2712], ["Ga", 0.75, 0.75, 0.2712], ["As", 0.125, 0.375, 0.226], ["As", 0.375, 0.125, 0.226], ["As", 0.125, 0.875, 0.226], ["As", 0.375, 0.625, 0.226], ["As", 0.625, 0.375, 0.226], ["As", 0.875, 0.125, 0.226], ["As", 0.625, 0.875, 0.226], ["As", 0.875, 0.625, 0.226], ["Ga", 0.0, 0.25, 0.1808], ["Ga", 0.25, 0.0, 0.1808], ["Ga", 0.0, 0.75, 0.1808], ["Ga", 0.25, 0.5, 0.1808], ["Ga", 0.5, 0.25, 0.1808], ["Ga", 0.75, 0.0, 0.1808], ["Ga", 0.5, 0.75, 0.1808], ["Ga", 0.75, 0.5, 0.1808], ["As", 0.125, 0.125, 0.1356], ["As", 0.375, 0.375, 0.1356], ["As", 0.125, 0.625, 0.1356], ["As", 0.375, 0.875, 0.1356], ["As", 0.625, 0.125, 0.1356], ["As", 0.875, 0.375, 0.1356], ["As", 0.625, 0.625, 0.1356], ["As", 0.875, 0.875, 0.1356], ["Ga", 0.9975, 0.9996, 0.0925], ["Ga", 0.2482, 0.2548, 0.0889], ["Ga", 0.992, 0.5085, 0.0885], ["Ga", 0.2495, 0.7554, 0.09], ["Ga", 0.4973, 0.9967, 0.0882], ["Ga", 0.7474, 0.2549, 0.0908], ["Ga", 0.5012, 0.4984, 0.0896], ["Ga", 0.7451, 0.7599, 0.0877], ["As", 0.1208, 0.3859, 0.042], ["As", 0.3733, 0.1262, 0.0437], ["As", 0.1247, 0.8864, 0.0453], ["As", 0.3793, 0.6318, 0.0456], ["As", 0.6292, 0.3806, 0.0425], ["As", 0.8625, 0.1147, 0.0498], ["As", 0.6182, 0.8796, 0.0368], ["As", 0.8708, 0.6422, 0.0412], ["Ga", 0.0004, 0.2298, 0.0098], ["Ga", 0.2284, 0.0256, 0.9978], ["Ga", 0.016, 0.7562, 0.9974], ["Ga", 0.2328, 0.5429, 0.0006], ["Ga", 0.5156, 0.2366, 0.0009], ["Ga", 0.7225, 0.0334, 0.9927], ["Ga", 0.5105, 0.7286, 0.9921], ["Ga", 0.7349, 0.5268, 0.9958], ["O", 0.2285, 0.3263, 0.6443], ["Tb", 0.9254, 0.7008, 0.8194], ["Tb", 0.5439, 0.507, 0.5926], ["O", 0.7886, 0.0753, 0.7668], ["O", 0.6204, 0.1427, 0.9696], ["O", 0.0588, 0.8641, 0.688], ["O", 0.8417, 0.8367, 0.5756], ["O", 0.6181, 0.1786, 0.835], ["O", 0.755, 0.688, 0.7818], ["O", 0.1047, 0.0683, 0.8779], ["O", 0.4317, 0.7951, 0.8105], ["O", 0.3705, 0.2778, 0.783], ["O", 0.6349, 0.302, 0.7411], ["O", 0.6636, 0.3805, 0.6333], ["O", 0.5141, 0.0574, 0.7536], ["O", 0.9103, 0.8914, 0.8532], ["Zr", 0.87, 0.3494, 0.9211], ["O", 0.5656, 0.044, 0.4968], ["O", 0.2494, 0.9667, 0.9434], ["Tb", 0.5468, 0.2296, 0.902], ["Zr", 0.294, 0.057, 0.8804], ["O", 0.6561, 0.6457, 0.6754], ["O", 0.2563, 0.6899, 0.5076], ["Tb", 0.9745, 0.0544, 0.931], ["O", 0.1897, 0.0983, 0.6185], ["Tb", 0.3729, 0.9222, 0.7467], ["Zr", 0.1175, 0.4735, 0.7564], ["O", 0.4579, 0.577, 0.5238], ["O", 0.8697, 0.148, 0.8806], ["O", 0.5114, 0.7011, 0.6018], ["O", 0.4306, 0.1891, 0.5772], ["Tb", 0.4235, 0.7796, 0.5413], ["O", 0.2292, 0.0919, 0.7193], ["Tb", 0.8475, 0.4849, 0.636], ["O", 0.909, 0.296, 0.6558], ["O", 0.042, 0.5142, 0.616], ["Tb", 0.8939, 0.9266, 0.6426], ["Tb", 0.7574, 0.9935, 0.5279], ["O", 0.9621, 0.0245, 0.5068], ["O", 0.4616, 0.9466, 0.6693], ["Tb", 0.5136, 0.0067, 0.6042], ["O", 0.6052, 0.8715, 0.5562], ["O", 0.4644, 0.0392, 0.8898], ["O", 0.301, 0.2404, 0.8817], ["Tb", 0.8153, 0.2541, 0.7148], ["O", 0.8753, 0.3862, 0.8533], ["Zr", 0.2727, 0.7042, 0.8256], ["O", 0.6817, 0.898, 0.6402], ["Tb", 0.0995, 0.2, 0.6727], ["O", 0.8995, 0.2177, 0.9635], ["O", 0.1087, 0.7324, 0.8517], ["O", 0.0085, 0.8307, 0.9429], ["Tb", 0.4619, 0.5454, 0.9172], ["O", 0.7173, 0.144, 0.6701], ["O", 0.8955, 0.6961, 0.6442], ["O", 0.8931, 0.3891, 0.48], ["O", 0.1427, 0.663, 0.9784], ["Tb", 0.0518, 0.0582, 0.5634], ["O", 0.815, 0.8802, 0.7102], ["Tb", 0.3238, 0.4069, 0.8353], ["O", 0.2948, 0.4849, 0.9508], ["O", 0.3201, 0.5946, 0.8723], ["Tb", 0.2332, 0.5245, 0.6409], ["O", 0.3594, 0.355, 0.4852], ["Zr", 0.6942, 0.7639, 0.5982], ["Tb", 0.813, 0.6751, 0.7141], ["O", 0.6115, 0.6094, 0.9681], ["O", 0.1688, 0.5714, 0.7056], ["O", 0.7501, 0.1871, 0.5034], ["Tb", 0.5654, 0.2198, 0.5234], ["O", 0.2184, 0.8221, 0.7762], ["O", 0.0405, 0.0973, 0.7882], ["Tb", 0.6402, 0.9782, 0.7048], ["O", 0.9967, 0.8388, 0.7719], ["O", 0.8539, 0.4824, 0.9602], ["O", 0.9526, 0.0863, 0.6938], ["O", 0.9997, 0.6059, 0.7604], ["Tb", 0.4793, 0.7299, 0.6726], ["O", 0.3926, 0.8622, 0.4763], ["Tb", 0.1974, 0.7798, 0.9238], ["Zr", 0.5359, 0.2095, 0.7805], ["Zr", 0.2072, 0.1808, 0.7715], ["O", 0.8086, 0.9624, 0.9511], ["O", 0.7209, 0.5847, 0.5861], ["O", 0.5455, 0.8119, 0.7358], ["Zr", 0.0143, 0.7005, 0.594], ["O", 0.436, 0.5273, 0.6561], ["O", 0.6794, 0.6303, 0.4842], ["Tb", 0.7045, 0.4888, 0.8564], ["O", 0.2661, 0.4437, 0.57], ["Tb", 0.2287, 0.3058, 0.9426], ["O", 0.8933, 0.0886, 0.5986], ["O", 0.1298, 0.2375, 0.5515], ["Tb", 0.1, 0.9305, 0.8264], ["O", 0.1887, 0.7017, 0.614], ["O", 0.8001, 0.4707, 0.7062], ["O", 0.2495, 0.5529, 0.79], ["Tb", 0.7619, 0.0389, 0.8401], ["O", 0.6585, 0.1268, 0.5776], ["O", 0.0991, 0.3107, 0.7298], ["Zr", 0.2883, 0.5117, 0.5116], ["O", 0.1238, 0.1475, 0.9788], ["O", 0.4301, 0.7446, 0.9391], ["O", 0.8232, 0.6384, 0.873], ["Tb", 0.2262, 0.8917, 0.6361], ["Tb", 0.0379, 0.4119, 0.5553], ["O", 0.1198, 0.4793, 0.4937], ["O", 0.82, 0.8714, 0.4729], ["Tb", 0.0149, 0.2472, 0.8476], ["Tb", 0.7898, 0.5101, 0.5262], ["O", 0.5343, 0.5526, 0.7589], ["Zr", 0.9297, 0.9864, 0.744], ["O", 0.6134, 0.4135, 0.5264], ["O", 0.2739, 0.0539, 0.812], ["O", 0.0579, 0.3247, 0.9092], ["Zr", 0.576, 0.6943, 0.7884], ["O", 0.8547, 0.3668, 0.5754], ["O", 0.6734, 0.8931, 0.8718], ["O", 0.4303, 0.2882, 0.9547], ["O", 0.9559, 0.6005, 0.5452], ["O", 0.5719, 0.6458, 0.8551], ["Tb", 0.5965, 0.463, 0.6992], ["Tb", 0.4934, 0.8432, 0.879], ["Zr", 0.1295, 0.7491, 0.7264], ["O", 0.4954, 0.4059, 0.867], ["O", 0.2826, 0.8689, 0.8679], ["O", 0.692, 0.3653, 0.9099], ["O", 0.2921, 0.7905, 0.697], ["O", 0.1473, 0.3422, 0.808], ["Zr", 0.2699, 0.2454, 0.5905], ["Tb", 0.8186, 0.8057, 0.9074], ["O", 0.3555, 0.9106, 0.5841], ["Zr", 0.7746, 0.2238, 0.6133], ["O", 0.0563, 0.8879, 0.5996]]}, "structure_after_r2scan": {"lattice_angstrom": [[11.336, 0.0, 0.0], [0.0, 11.336, 0.0], [0.0, 0.0, 31.352]], "sites_fractional": [["Ga", 0.9532, 0.9581, 0.4534], ["Ga", 0.2861, 0.2782, 0.4416], ["Ga", 0.0094, 0.4731, 0.4498], ["Ga", 0.2774, 0.7599, 0.4531], ["Ga", 0.4944, 0.9707, 0.4519], ["Ga", 0.7959, 0.2638, 0.4563], ["Ga", 0.5535, 0.5154, 0.478], ["Ga", 0.7476, 0.7424, 0.447], ["As", 0.1301, 0.3663, 0.4005], ["As", 0.3827, 0.1162, 0.4077], ["As", 0.1223, 0.8698, 0.4131], ["As", 0.3874, 0.612, 0.4119], ["As", 0.6337, 0.378, 0.4165], ["As", 0.878, 0.1186, 0.4066], ["As", 0.6204, 0.864, 0.4027], ["As", 0.8895, 0.6195, 0.4084], ["Ga", 0.9961, 0.2406, 0.3596], ["Ga", 0.2438, 0.998, 0.3637], ["Ga", 0.0048, 0.7501, 0.3626], ["Ga", 0.2576, 0.5075, 0.3617], ["Ga", 0.5081, 0.2557, 0.3647], ["Ga", 0.7464, 0.9991, 0.3618], ["Ga", 0.4919, 0.7408, 0.3612], ["Ga", 0.7506, 0.4986, 0.3648], ["As", 0.125, 0.125, 0.3164], ["As", 0.375, 0.375, 0.3164], ["As", 0.125, 0.625, 0.3164], ["As", 0.375, 0.875, 0.3164], ["As", 0.625, 0.125, 0.3164], ["As", 0.875, 0.375, 0.3164], ["As", 0.625, 0.625, 0.3164], ["As", 0.875, 0.875, 0.3164], ["Ga", 0.0, 0.0, 0.2712], ["Ga", 0.25, 0.25, 0.2712], ["Ga", 0.0, 0.5, 0.2712], ["Ga", 0.25, 0.75, 0.2712], ["Ga", 0.5, 0.0, 0.2712], ["Ga", 0.75, 0.25, 0.2712], ["Ga", 0.5, 0.5, 0.2712], ["Ga", 0.75, 0.75, 0.2712], ["As", 0.125, 0.375, 0.226], ["As", 0.375, 0.125, 0.226], ["As", 0.125, 0.875, 0.226], ["As", 0.375, 0.625, 0.226], ["As", 0.625, 0.375, 0.226], ["As", 0.875, 0.125, 0.226], ["As", 0.625, 0.875, 0.226], ["As", 0.875, 0.625, 0.226], ["Ga", 0.0, 0.25, 0.1808], ["Ga", 0.25, 0.0, 0.1808], ["Ga", 0.0, 0.75, 0.1808], ["Ga", 0.25, 0.5, 0.1808], ["Ga", 0.5, 0.25, 0.1808], ["Ga", 0.75, 0.0, 0.1808], ["Ga", 0.5, 0.75, 0.1808], ["Ga", 0.75, 0.5, 0.1808], ["As", 0.125, 0.125, 0.1356], ["As", 0.375, 0.375, 0.1356], ["As", 0.125, 0.625, 0.1356], ["As", 0.375, 0.875, 0.1356], ["As", 0.625, 0.125, 0.1356], ["As", 0.875, 0.375, 0.1356], ["As", 0.625, 0.625, 0.1356], ["As", 0.875, 0.875, 0.1356], ["Ga", 0.9972, 0.9999, 0.0925], ["Ga", 0.2482, 0.2537, 0.0891], ["Ga", 0.9914, 0.5084, 0.089], ["Ga", 0.2515, 0.7527, 0.0902], ["Ga", 0.4967, 0.9981, 0.0875], ["Ga", 0.749, 0.2528, 0.0912], ["Ga", 0.5021, 0.4976, 0.09], ["Ga", 0.7435, 0.7604, 0.0878], ["As", 0.1167, 0.3806, 0.0433], ["As", 0.3748, 0.1311, 0.0421], ["As", 0.1271, 0.8857, 0.0464], ["As", 0.3776, 0.6247, 0.0455], ["As", 0.6345, 0.3818, 0.0439], ["As", 0.8595, 0.1114, 0.0493], ["As", 0.6155, 0.8768, 0.0365], ["As", 0.8708, 0.6423, 0.042], ["Ga", 0.9986, 0.2254, 0.0096], ["Ga", 0.2299, 0.0221, 0.9983], ["Ga", 0.0171, 0.7555, 0.9994], ["Ga", 0.2262, 0.5329, 0.0022], ["Ga", 0.5203, 0.2464, 0.0003], ["Ga", 0.7198, 0.0318, 0.9921], ["Ga", 0.5099, 0.7199, 0.9928], ["Ga", 0.7402, 0.5234, 0.996], ["O", 0.2259, 0.3255, 0.6463], ["Tb", 0.9258, 0.6879, 0.8221], ["Tb", 0.5401, 0.5029, 0.5917], ["O", 0.7929, 0.0569, 0.7686], ["O", 0.616, 0.1419, 0.9697], ["O", 0.0604, 0.8552, 0.6912], ["O", 0.8391, 0.8378, 0.5743], ["O", 0.6265, 0.1714, 0.8362], ["O", 0.7572, 0.6737, 0.783], ["O", 0.1119, 0.0625, 0.8779], ["O", 0.4325, 0.7802, 0.8103], ["O", 0.3819, 0.2632, 0.7846], ["O", 0.6435, 0.2884, 0.7402], ["O", 0.6605, 0.374, 0.632], ["O", 0.5196, 0.0446, 0.7565], ["O", 0.9138, 0.8773, 0.8565], ["Zr", 0.8758, 0.3482, 0.9201], ["O", 0.5691, 0.0446, 0.4943], ["O", 0.2544, 0.9596, 0.9445], ["Tb", 0.5482, 0.2203, 0.9017], ["Zr", 0.3015, 0.04, 0.8826], ["O", 0.6566, 0.6317, 0.6777], ["O", 0.2542, 0.6882, 0.5065], ["Tb", 0.9775, 0.0465, 0.931], ["O", 0.1886, 0.0952, 0.6205], ["Tb", 0.3828, 0.9021, 0.7511], ["Zr", 0.1057, 0.4619, 0.7555], ["O", 0.4558, 0.5771, 0.5236], ["O", 0.8736, 0.1361, 0.8797], ["O", 0.511, 0.6978, 0.6009], ["O", 0.4266, 0.1846, 0.5774], ["Tb", 0.4198, 0.7794, 0.5411], ["O", 0.2263, 0.1048, 0.7192], ["Tb", 0.8432, 0.4831, 0.6346], ["O", 0.9084, 0.2899, 0.6519], ["O", 0.0415, 0.5128, 0.6156], ["Tb", 0.8888, 0.9237, 0.6426], ["Tb", 0.7607, 0.9964, 0.528], ["O", 0.9659, 0.0216, 0.5059], ["O", 0.4616, 0.9411, 0.6717], ["Tb", 0.5126, 0.0039, 0.6057], ["O", 0.601, 0.8729, 0.5552], ["O", 0.4711, 0.0244, 0.891], ["O", 0.3161, 0.2259, 0.8844], ["Tb", 0.8315, 0.258, 0.7149], ["O", 0.8789, 0.3794, 0.8512], ["Zr", 0.2725, 0.6886, 0.8275], ["O", 0.6754, 0.8827, 0.6411], ["Tb", 0.0972, 0.2003, 0.6751], ["O", 0.9034, 0.2157, 0.9619], ["O", 0.1115, 0.718, 0.8548], ["O", 0.0118, 0.827, 0.9446], ["Tb", 0.4589, 0.5166, 0.9239], ["O", 0.7224, 0.1325, 0.6684], ["O", 0.894, 0.6932, 0.6435], ["O", 0.8946, 0.3868, 0.4789], ["O", 0.1403, 0.6579, 0.9822], ["Tb", 0.0529, 0.0526, 0.5639], ["O", 0.8166, 0.8722, 0.7103], ["Tb", 0.3309, 0.3981, 0.8338], ["O", 0.2775, 0.4788, 0.9503], ["O", 0.3327, 0.5821, 0.8727], ["Tb", 0.2357, 0.5231, 0.6415], ["O", 0.3609, 0.3594, 0.483], ["Zr", 0.6923, 0.7624, 0.5946], ["Tb", 0.8146, 0.6689, 0.7148], ["O", 0.6128, 0.6026, 0.9692], ["O", 0.1663, 0.5584, 0.7068], ["O", 0.7509, 0.1895, 0.5042], ["Tb", 0.5625, 0.2178, 0.5232], ["O", 0.2187, 0.809, 0.7785], ["O", 0.0484, 0.0814, 0.7887], ["Tb", 0.6443, 0.974, 0.7061], ["O", 0.9961, 0.8283, 0.7739], ["O", 0.8596, 0.4777, 0.9608], ["O", 0.9538, 0.0761, 0.6926], ["O", 0.9968, 0.5984, 0.7609], ["Tb", 0.4849, 0.7261, 0.6717], ["O", 0.3903, 0.8638, 0.4756], ["Tb", 0.2028, 0.7666, 0.9263], ["Zr", 0.5474, 0.199, 0.7811], ["Zr", 0.2191, 0.1615, 0.7765], ["O", 0.8083, 0.9592, 0.9518], ["O", 0.7173, 0.5822, 0.5851], ["O", 0.5512, 0.799, 0.7367], ["Zr", 0.0147, 0.6962, 0.5944], ["O", 0.4369, 0.5242, 0.6561], ["O", 0.6757, 0.6311, 0.483], ["Tb", 0.7017, 0.4779, 0.8554], ["O", 0.2701, 0.4397, 0.5707], ["Tb", 0.2269, 0.2947, 0.942], ["O", 0.887, 0.082, 0.5949], ["O", 0.1303, 0.2337, 0.5528], ["Tb", 0.1017, 0.9166, 0.8288], ["O", 0.1907, 0.6996, 0.6135], ["O", 0.8009, 0.4608, 0.7052], ["O", 0.2414, 0.5411, 0.792], ["Tb", 0.7629, 0.0237, 0.8411], ["O", 0.6545, 0.1238, 0.5767], ["O", 0.0345, 0.3144, 0.7307], ["Zr", 0.2877, 0.5094, 0.5122], ["O", 0.1226, 0.1414, 0.9793], ["O", 0.4252, 0.7297, 0.941], ["O", 0.8229, 0.6248, 0.8757], ["Tb", 0.2256, 0.8878, 0.6388], ["Tb", 0.0356, 0.4079, 0.5555], ["O", 0.1197, 0.4769, 0.4939], ["O", 0.8212, 0.8701, 0.472], ["Tb", 0.0131, 0.2363, 0.8451], ["Tb", 0.7878, 0.5068, 0.5244], ["O", 0.5369, 0.5313, 0.7629], ["Zr", 0.9355, 0.9761, 0.7438], ["O", 0.6095, 0.413, 0.5244], ["O", 0.2858, 0.0331, 0.8124], ["O", 0.0641, 0.3174, 0.9062], ["Zr", 0.5784, 0.6786, 0.789], ["O", 0.8514, 0.3667, 0.5739], ["O", 0.6765, 0.8776, 0.8743], ["O", 0.447, 0.318, 0.9542], ["O", 0.9535, 0.5992, 0.5453], ["O", 0.5785, 0.6389, 0.8538], ["Tb", 0.5964, 0.4515, 0.6994], ["Tb", 0.4968, 0.8189, 0.8798], ["Zr", 0.1304, 0.7381, 0.7288], ["O", 0.5019, 0.3969, 0.8672], ["O", 0.2863, 0.8554, 0.8693], ["O", 0.6983, 0.3567, 0.9099], ["O", 0.2936, 0.7786, 0.6989], ["O", 0.1564, 0.3215, 0.804], ["Zr", 0.2679, 0.2416, 0.5926], ["Tb", 0.8208, 0.7934, 0.9108], ["O", 0.3532, 0.9081, 0.5858], ["Zr", 0.7715, 0.2189, 0.6133], ["O", 0.0538, 0.8838, 0.6023]]}, "definitions": "The barrier for holes is the channel's valence edge less the insulator's, and that for electrons is the insulator's conduction edge less the channel's. By our own rule, the glass's valence edge passes over one filled level for every 20 anions, which in oxides usually puts it 0.2 to 0.7 eV under the highest, and with nitrogen can put it further. Its conduction edge passes over up to as many empty levels that are spread over fewer than ten atoms.", "run_times": ["r²SCAN and HSE06 on the channel's crystal in our DFT code (8 atoms): 46 s on 16 vCPUs (Intel Xeon).", "melt, quench and vibrations of the glass with PET-MAD, 6 runs (98 atoms): 1,712 to 2,643 s each on 4 vCPUs (AMD EPYC).", "r²SCAN relaxation of the glass in our DFT code, 6 runs (98 atoms): 150 to 511 s each on 16 vCPUs (AMD EPYC, Intel Xeon).", "levels of the glass in our DFT code, once with HSE06 and twice with dielectric-dependent PBE0, 6 runs (98 atoms): 192 to 451 s each on 16 vCPUs (AMD EPYC, Intel Xeon).", "melt and quench of the insulator on the channel with PET-MAD, 10 runs (222 atoms): 500 to 1,130 s each on 16 vCPUs (AMD EPYC, Intel Xeon).", "r²SCAN relaxation of the stack in our DFT code, 10 runs (222 atoms): 287 to 617 s each on 16 vCPUs (AMD EPYC, Intel Xeon)."]}